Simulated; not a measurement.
{"formula": "Zr3TiSn2", "space_group": "Ibam", "property": "magnetic ground state among collinear orders", "method": {"name": "r²SCAN", "program": "dft", "known_error": "On metals with no moment on V to Ni or in an f shell in our tests, it told rightly whether a magnet has a net moment or is an antiferromagnet in 4 of 7, gave moments to 7 of 18 that have no magnetic order, and made weak magnets' moments several times too large. Its competing phases and elements may have used any of our builds. Put on one zero, their energies agreed within 0.13 meV per atom in nine of ten, but about one magnetic run in fifty ended in another state."}, "notes": ["The moments are spins alone, and a site's is that within a sphere whose radius is about 0.4 of its atom's shortest bond.", "A label such as Zr2 counts that element's sites, in the structure's order.", "The values with spin–orbit coupling rest on a further run, with no atom moved and the spins started along c. All the others leave it out.", "r²SCAN can give a metal moments that are too large, or that the real one lacks, and can choose the wrong order."], "caution": "Some of these results are doubtful; see the notes after them.", "structure": {"cell": {"a": 5.78, "b": 15.899, "c": 5.771}, "sites": [["Zr", "4a", 0, 0, 0.25], ["Zr", "8j", 0.2429, 0.1791, 0], ["Ti", "4b", 0.5, 0, 0.25], ["Sn", "8j", 0.2393, 0.3651, 0]], "relaxed_in": "r²SCAN", "starting_structure": "a calculated one from the Alexandria database"}, "values": {"magnetic_order": "antiferromagnetic", "kind_of_order_is_decided_in_this_method": true, "net_moment_μB_per_formula_unit": 0.0, "site_moments_μB": {"Zr2": [0.04, -0.04, 0.01, -0.01], "Ti": [1.01, -1.01]}, "with_spin_orbit": {"sizes_of_spin_moments_μB": {"Ti": 1.01}}, "without_it_on_the_same_k_points": {"sizes_of_spin_moments_μB": {"Ti": 1.01}}, "list_of_orders": [{"order": "the ground state's order (spins opposed in none of the Ti–Ti pairs at 2.89 Å, none at 5.77 Å, all at 5.81 Å and half at 8.44 Å)", "energy_meV_per_magnetic_atom": -47}, {"order": "spins opposed in half of the Ti–Ti pairs at 2.89 Å, all at 5.77 Å, all at 5.81 Å and half at 8.44 Å", "energy_meV_per_magnetic_atom": -26}, {"order": "parallel spins", "energy_meV_per_magnetic_atom": 0}, {"order": "spins opposed in none of the Ti–Ti pairs at 2.89 Å, none at 5.77 Å, none at 5.81 Å and all at 8.44 Å", "energy_meV_per_magnetic_atom": 7.7}, {"order": "spins opposed in all of the Ti–Ti pairs at 2.89 Å, none at 5.77 Å, all at 5.81 Å and half at 8.44 Å (0.8 μB on Ti)", "energy_meV_per_magnetic_atom": 27}]}, "ground_state": {"method": "r²SCAN", "program": "dft", "energy_above_hull_meV_per_atom": 34}, "notes_on_the_results": {"notes": ["By their coarse meshes of k-points, the list's energies can be several meV off.", "The crystal's relaxation began in space group C2/c with 12 atoms in the primitive cell, and ended within 0.03 Å of the higher symmetry of space group Ibam.", "Spins are parallel out to 2.89 Å, and opposed in half of the Ti–Ti pairs at 5.78 Å and in all at 6.46 Å. The spins form alternating (110) layers, 5.4 Å apart.", "This is the lowest state found from nine collinear starts. The list's distances and energies, per Ti, are from rougher runs with fewer k-points, on the structure relaxed from parallel spins. With the two compared states relaxed and with the full k-points, this state lies 50 meV per Ti below parallel spins. The list leaves out further states, from +20 up."]}}